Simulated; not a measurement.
{"formula": "MnHf3N4", "space_group": "I4/mmm", "property": "magnetic ground state among collinear orders", "method": {"name": "r²SCAN", "program": "dft", "known_error": "On metals of V to Ni other than oxides and halides in our tests, it told rightly whether a magnet has a net moment or is an antiferromagnet in 82 of 96, made strong magnets' net moments 14% too large on average, and gave moments to 13 of 22 that have no magnetic order. Its competing phases and elements may have used any of our builds. Put on one zero, their energies agreed within 0.13 meV per atom in nine of ten, but about one magnetic run in fifty ended in another state."}, "notes": ["The moments are spins alone, and a site's is that within a sphere whose radius is about 0.4 of its atom's shortest bond.", "A label such as N2 counts that element's sites, in the structure's order.", "The values with spin–orbit coupling rest on a further run, with no atom moved and the spins started along c. All the others leave it out.", "Plain r²SCAN's moments in the antiferromagnetic metals that we tested were about right where the measured ones are large, but 1 to 2 μB too high where those are about 2 μB or less. Plain r²SCAN also gives moments, small or large, to many metals that have no magnetic order."], "caution": "Some of these results are doubtful; see the notes after them.", "structure": {"cell": {"a": 4.488, "c": 9.054}, "sites": [["Mn", "2a", 0, 0, 0], ["Hf", "2b", 0, 0, 0.5], ["Hf", "4d", 0, 0.5, 0.25], ["N", "4c", 0, 0.5, 0], ["N", "4e", 0, 0, 0.2534]], "relaxed_in": "r²SCAN", "starting_structure": "a calculated one from the Alexandria database"}, "values": {"magnetic_order": "antiferromagnetic", "kind_of_order_is_decided_in_this_method": true, "net_moment_μB_per_formula_unit": 0.0, "site_moments_μB": {"Mn": [3.96, -3.96], "N2": [0.05, -0.05]}, "with_spin_orbit": {"sizes_of_spin_moments_μB": {"Mn": 3.96}}, "without_it_on_the_same_k_points": {"sizes_of_spin_moments_μB": {"Mn": 3.96}}, "list_of_orders": [{"order": "the ground state's order (spins opposed in all of the Mn–Mn pairs at 4.48 Å and half at 5.54 Å)", "energy_meV_per_magnetic_atom": -32}, {"order": "spins opposed in none of the Mn–Mn pairs at 4.48 Å and all at 5.54 Å", "energy_meV_per_magnetic_atom": -32}, {"order": "spins opposed in half of the Mn–Mn pairs at 4.48 Å and half at 5.54 Å", "energy_meV_per_magnetic_atom": -14.2}, {"order": "parallel spins", "energy_meV_per_magnetic_atom": 0}]}, "ground_state": {"method": "r²SCAN", "program": "dft", "energy_above_hull_meV_per_atom": 19}, "notes_on_the_results": {"notes": ["By their coarse meshes of k-points, the list's energies can be several meV off.", "Spins are opposed in all of the Mn–Mn pairs at 4.49 Å and in half at 5.53 Å. The spins form alternating (110) layers, 3.2 Å apart. The pairs that N bridges at over 140° are Mn–N–Mn at 4.49 Å (180°), all opposed.", "This is the lowest state found from eight collinear starts. The list's distances and energies, per Mn, are from rougher runs with fewer k-points, on the structure relaxed from parallel spins. With the two compared states relaxed and with the full k-points, this state lies 28 meV per Mn below parallel spins."]}}